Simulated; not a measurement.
{"formula": "Na2Cu2NpS4", "space_group": "C2/m", "property": "magnetic ordering temperature, exchange couplings and magnons", "method": {"name": "r²SCAN fit to collinear orders' energies, with a classical Monte Carlo", "program": "The DFT code and UppASD 6.0.2", "known_error": "Our tests had too few crystals with such spins to give its error."}, "notes": ["These values belong to the calculated collinear order, which may well not be the real one, and another order would have others.", "The couplings are from the energies of collinear orders, with the relaxed crystal held. 14 runs were made, in cells of up to 36 atoms. The k-meshes have 30 to 64 points.", "The Curie–Weiss temperature is much rougher than an ordering temperature, and can have the wrong sign where couplings compete.", "With the same couplings, quantum spins S would have mean-field and Curie–Weiss temperatures (S + 1)/S times as large as these classical ones.", "The remaining notes are on the crystal's structure and ground state.", "A partly filled 5f shell has several states in r²SCAN, and a calculation can end in one that is up to 0.1 eV per atom above the lowest, with another gap and another ranking of the magnetic orders.", "The ground state's moments on neptunium are the spins alone, without the orbital moments that spin–orbit coupling brings. The real moments on neptunium, and their order, may be quite different, or they may vanish.", "r²SCAN puts the filled 5f levels of neptunium too high and the empty ones too low, so the real gap may be much wider than r²SCAN's.", "r²SCAN can choose the wrong magnetic order, or give one to a crystal that really has none."], "caution": "Some of these results are doubtful; see the notes after them.", "structure": {"cell": {"a": 14.06, "b": 3.861, "c": 7.256, "beta": 114.23}, "sites": [["Na", "4i", 0.1352, 0, 0.565], ["Cu", "4i", 0.3172, 0, 0.0122], ["Np", "2a", 0, 0, 0], ["S", "4i", 0.2099, 0, 0.1952], ["S", "4i", 0.487, 0, 0.2518]], "relaxed_in": "r²SCAN", "starting_structure": "a calculated one from the Open Quantum Materials Database"}, "values": {"curie_temperature_K": null}, "ground_state": {"method": "r²SCAN", "program": "dft", "energy_above_hull_meV_per_atom": 0, "magnetic_order": "ferromagnetic", "kind_of_order_is_decided_in_this_method": false}, "notes_on_the_results": {"notes": ["The fit is too poor for any of the figures below to be given as a value. Such a misfit comes from couplings of more than two spins, from orbitals that are filled differently in different orders, or from longer couplings than could be fitted.", "They are fitted to E = −Σ J e·e over pairs of unit vectors, so a positive J favours parallel spins. There are 4 couplings, out to 7.7 Å, which take in those of longer bonds. Of the couplings, 2 are too small to tell from none, and taken as none. The fit misses the energies by 21 meV per spin, where those energies span 150 meV per spin. The spins are Np 3.0 μB, by the orders' net moments. Spin–orbit coupling is left out, and the functional describes the f moments of Np badly, so what follows may be far from the truth.", "The chief couplings in meV, each with the first atom's number of such neighbours: Np–Np −39.0 (2 at 3.86 Å), +33.6 (4 at 7.29 Å).", "All of one atom's couplings add up to: Np +56.3 meV.", "Cooled in UppASD, the model ends in a spiral or canted state, 25 meV per spin below this order. That gain is 47.3% of the cooled state's energy. In that state the Np–Np pairs at 3.86 Å that are parallel in this order have a mean cosine of −0.62, and the Np–Np pairs at 7.29 Å that are parallel in this order have a mean cosine of +0.44. The gain is under twice what the fit misses its own energies by, so it doesn't show which state is really lower.", "In a classical Monte Carlo (UppASD) the cooled state orders at 126 K, against 410 K in mean field. That state isn't the collinear order that was calculated. In one direction its order has next to no stiffness, since its layers or chains are hardly coupled or since couplings cancel, and a lone layer or chain of such spins never quite orders. So the Monte Carlo's figure is only an estimate: the temperature at which the order spreads across the finite sample that was simulated, or across one of its layers. Whether and where the real crystal orders would depend on its anisotropy and on quantum fluctuations, which are left out. The Curie–Weiss temperature is +218 K for these classical spins.", "The remaining notes are on the crystal's structure and ground state.", "The magnetic order is undecided, since the lowest states are too close to rank with confidence.", "The gap depends on the order: in r²SCAN and on the same k-points, another state, with opposed spins and no net moment, has a gap that is 0.08 eV wider."]}, "run_times": {"this_property": ["r²SCAN single point, 14 runs (spin-polarised): from 15 s (18 atoms, 54 k-points) to 10 min (36 atoms, 30 k-points) on 16 vCPUs, summing to 26 min.", "UppASD, classical Heisenberg Monte Carlo temperature scan with the model's ground state (1 spin and 3 couplings per cell, supercells of some thousands of spins): 95 s on 16 vCPUs (AMD EPYC).", "Together these used 7.3 vCPU-hours."]}}